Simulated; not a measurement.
{"formula": "Sb4SiTe7", "space_group": "P-3m1", "property": "Mössbauer parameters", "of": {"nucleus": "121Sb"}, "method": {"name": "r²SCAN+rVV10", "program": "dft", "known_error": "These runs use's own PAW data, which differ from the ground state's."}, "notes": ["The parameters are for atoms at rest. Velocities are for the γ ray of 37.13 keV. The coupling is eQVzz, for the ground level's tabulated quadrupole moment Q of −543 mb (Stone, IAEA, INDC(NDS)-0833, 2021). A site's number counts its element's sites in the structure's order.", "Spin–orbit coupling is left out, which can move the gradients at and beside Sb and Te. In our tests it moved some heavy elements' by next to nothing, and Bi's in Bi₂Se₃ by over half.", "The remaining notes are on the crystal's structure and ground state.", "Without spin–orbit coupling, a narrow gap in r²SCAN+rVV10 of a compound of Sb, Te, Hg or Tl can be too wide as well as too narrow.", "With spin–orbit coupling a gap in r²SCAN+rVV10 is usually too narrow, so it needn't be nearer the real one than the gap without."], "caution": "Some of these results are doubtful; see the notes after them.", "structure": {"cell": {"a": 4.247, "c": 24.018}, "sites": [["Sb", "2d", "1/3", "2/3", 0.1505], ["Sb", "2d", "1/3", "2/3", 0.417], ["Si", "1a", 0, 0, 0], ["Te", "1b", 0, 0, 0.5], ["Te", "2c", 0, 0, 0.222], ["Te", "2d", "1/3", "2/3", 0.6544], ["Te", "2d", "1/3", "2/3", 0.9339]], "relaxed_in": "r²SCAN+rVV10", "starting_structure": "a calculated one from the Alexandria database"}, "values": {"sites": {"Sb1": {"isomer_shift_mm_per_s": -5.87, "quadrupole_coupling_mm_per_s": -0.28, "Vzz_1e21_V_per_m2": 0.63, "asymmetry": 0, "Vzz_axis": "along c"}, "Sb2": {"isomer_shift_mm_per_s": -6.07, "quadrupole_coupling_mm_per_s": -0.71, "Vzz_1e21_V_per_m2": 1.61, "asymmetry": 0, "Vzz_axis": "along c"}}, "mean_isomer_shift_mm_per_s": -5.97}, "ground_state": {"method": "r²SCAN+rVV10", "program": "dft", "energy_above_hull_meV_per_atom": 62, "magnetic_order": "none"}, "notes_on_the_results": {"notes": ["At Sb1, a coarser mesh of k-points changes the quadrupole coupling by 0.03 mm/s.", "By Löwdin's projections in the DFT code, Sb1's valence shell holds 1.92 s and 2.79 p electrons, of which the p orbital along the axis of Vzz holds 0.92 electrons, and the two across it 0.93 each on average; Sb2's valence shell holds 1.92 s and 2.77 p electrons, of which the p orbital along the axis of Vzz holds 0.91 electrons, and the two across it 0.93 each on average. These counts move charge from anions to cations, so they compare only between sites with like neighbours, and to about 0.03 electron. In our tests an imbalance of under 0.2 electron followed the gradient poorly. In a few test crystals an s electron was worth about −19 mm/s of shift, and a p electron +1.", "The isomer shift is against InSb, from the density at the nucleus by a straight line that is fitted to the measured shifts of 16 sites. How well it ranks similar crystals hasn't been tested."]}, "run_times": {"this_property": ["r²SCAN+rVV10 single point with electric field gradients (12 atoms, 576 k-points): 98 s on 4 vCPUs (Intel Xeon).", "r²SCAN+rVV10 single point with electric field gradients on a coarser k-mesh as a check (12 atoms, 288 k-points): 30 s on 4 vCPUs (Intel Xeon).", "r²SCAN+rVV10 single point (12 atoms, 144 k-points): 39 s on 4 vCPUs (AMD EPYC).", "Together these used 11 vCPU-minutes."]}}